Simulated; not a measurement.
{"formula": "SrNH", "space_group": "Pnma", "property": "orbital make-up of the electronic states", "method": {"name": "r²SCAN, with Löwdin's projections of the states", "program": "our DFT code", "known_error": "In our tests on 61 crystals, our DFT code and VASP agreed within 0.05 eV on a centre and 1 point on a share nine times in ten, but another choice of orbitals often changes a share by 10 to 60% of itself, and typically moves a centre by 0.1 eV, or by 0.3 for an early metal's d and 0.7 for a metal's p."}, "notes": ["Our DFT code projects the states on free atoms' orbitals, made orthogonal by Löwdin's method, and our own script averages over energy, so counts and shares are approximate.", "A shell's centre is the mean energy of the middle 80% of its filled states, over all its element's atoms, and its marks are the means around their 10% and 90% points. Its count includes its share of the bonds, so a formally empty shell has one too.", "What a shell has below the lowest energy that is counted, as in the 2s bands of N, O and F, is left out, so its count can be short.", "Energies are from the valence-band top, and states are counted down to −12 eV. A shell may have gaps between its marks, so its centre is a mean and needn't be a level. Weight in a distant band can pull a mark far out, and the centre too.", "The shares of the highest filled and the lowest empty state are means over any states that are degenerate with them. Those within 0.3 eV can differ, since a flatter band nearby can outweigh that state.", "The rest of the states lies in shells that aren't named, such as most elements' outer s, or in no orbital, as between the atoms. Most metals' empty p shells aren't projected on, so their neighbours' counts and shares take in part of that weight.", "The empty d shell of Sr is projected on for the shares, and not for the counts.", "The d shell of Sr is wide enough to take in part of the neighbours' states, so its weight in the filled states can be too high.", "The remaining notes are on the crystal's structure and ground state.", "The gap in r²SCAN is typically 20 to 30% too narrow, by our tests."], "caution": "The crystal's structure or ground state is in some doubt; see the notes after the results.", "values": {"filled_shells": {"N 2p": {"electrons_per_atom": 4.7, "centre_eV": -1.62, "lower_mark_eV": -4.4, "upper_mark_eV": -0.5}, "H 1s": {"electrons_per_atom": 0.3, "centre_eV": -4.35, "lower_mark_eV": -4.8, "upper_mark_eV": -3.9}}, "shares_within_0.3_eV_of_the_valence_band_top_percent": {"N 2p": 89, "Sr 4d": 7, "the rest": 4}, "shares_within_0.3_eV_of_the_conduction_band_bottom_percent": {"Sr 4d": 89, "N 2p": 6, "H 1s": 2, "the rest": 3}, "shares_of_the_highest_filled_state_percent": {"N 2p": 94, "Sr 4d": 4, "the rest": 3}, "shares_of_the_lowest_empty_state_percent": {"Sr 4d": 90, "N 2p": 5, "H 1s": 2, "the rest": 3}}, "structure": {"cell": {"a": 7.535, "b": 3.945, "c": 5.6}, "sites": [["Sr", "4c", 0.1472, 0.25, 0.1918], ["N", "4c", 0.1156, 0.25, 0.7371], ["H", "4c", 0.018, 0.25, 0.6084]], "relaxed_in": "r²SCAN", "starting_structure": "a calculated one from the Materials Project"}, "ground_state": {"method": "r²SCAN", "program": "our DFT code", "energy_above_hull_meV_per_atom": 0, "magnetic_order": "none"}, "notes_on_the_results": {"notes": ["The remaining notes are on the crystal's structure and ground state.", "Learned potentials relaxed some other structures of this formula and put them higher, and DFT didn't calculate them, so one may still be lower."]}, "run_times": {"this_property": ["Our DFT code, r²SCAN single point with density of states, 2 runs (12 atoms, 140 k-points, 1,120-point k-mesh for the density of states): 13 to 14 s each on 16 vCPUs (AMD EPYC).", "Of these, the runs added for the analysis of the shells (methods run: r²SCAN) used 3.5 vCPU-minutes.", "Of these, the runs added for the analysis of the band edges (methods run: r²SCAN) used 3.7 vCPU-minutes.", "A calculation may also rest on runs that weren't added for it."]}}